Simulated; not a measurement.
{"formula": "MgAl3", "space_group": "P6_3/mmc", "property": "orbital make-up of the electronic states", "method": {"name": "r²SCAN, with Löwdin's projections of the states", "program": "our DFT code", "known_error": "In our tests on 61 crystals, our DFT code and VASP agreed within 0.05 eV on a centre and 1 point on a share nine times in ten, but another choice of orbitals often changes a share by 10 to 60% of itself, and typically moves a centre by 0.1 eV, or by 0.3 for an early metal's d and 0.7 for a metal's p."}, "notes": ["Our DFT code projects the states on free atoms' orbitals, made orthogonal by Löwdin's method, and our own script averages over energy, so counts and shares are approximate.", "A shell's centre is the mean energy of the middle 80% of its filled states, over all its element's atoms, and its marks are the means around their 10% and 90% points. Its count includes its share of the bonds, so a formally empty shell has one too.", "Energies are from the Fermi level, and states are counted down to −17 eV. A shell may have gaps between its marks, so its centre is a mean and needn't be a level. Weight in a distant band can pull a mark far out, and the centre too.", "Densities of states are of both spins, and are converged to about 5%, except beside narrow peaks and in dips. Those at the Fermi level are averaged over about 0.1 eV, so beside a steep edge they take in its tail.", "The rest of the states lies in shells that aren't named, such as most elements' outer s, or in no orbital, as between the atoms. Most metals' empty p shells aren't projected on, so their neighbours' counts and shares take in part of that weight."], "structure": {"cell": {"a": 5.817, "c": 4.723}, "sites": [["Mg", "2c", "1/3", "2/3", 0.25], ["Al", "6h", 0.8389, 0.6778, 0.25]], "relaxed_in": "r²SCAN", "starting_structure": "a calculated one from the Materials Project"}, "values": {"filled_shells": {"Al 3p": {"electrons_per_atom": 2.3, "centre_eV": -3.89, "lower_mark_eV": -8.0, "upper_mark_eV": -0.7}}, "states_at_the_fermi_level_per_eV_per_atom": 0.39, "mean_states_per_eV_per_atom_in_ranges_from_the_fermi_level": {"−1.5 to 0 eV": 0.38, "−0.3 to 0 eV": 0.39, "0 to 0.3 eV": 0.35, "0 to 1.5 eV": 0.38}, "shares_at_the_fermi_level_percent": {"Al 3p": 64, "the rest": 36}, "states_at_the_fermi_level_per_eV_per_atom_of_its_element": {"Al 3p": 0.34}}, "ground_state": {"method": "r²SCAN", "program": "our DFT code", "energy_above_hull_meV_per_atom": 39, "magnetic_order": "none"}, "notes_on_the_results": {"notes": ["Within 1.5 eV of the Fermi level the density of states, per eV and atom and averaged over about 0.1 eV, is highest (0.45) at +0.90 eV. Within 1.5 eV of the Fermi level it is lowest (0.29) at the lower end of that range.", "The remaining notes are on the crystal's structure and ground state.", "Another structure of this formula, one built by analogy with a form of MgGa₃, in space group Pm-3m, lies 21 meV per atom below the crystal."]}, "run_times": {"this_property": ["Our DFT code, r²SCAN single point with density of states (8 atoms, 392 k-points, 2,366-point k-mesh for the density of states): 31 s on 4 vCPUs (Intel Xeon)."]}}